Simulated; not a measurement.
{"formula": "Rb3Sc3ZrSe8", "space_group": "R-3m", "property": "effective masses", "method": {"name": "r²SCAN+rVV10 without spin–orbit coupling or phonons, as the bare bands' conductivity masses, averaged over each edge's carriers at 300 K", "program": "The DFT code and BoltzTraP2 26.3.1", "known_error": "In our tests against HSE06 with spin–orbit coupling, r²SCAN's mean masses were 8% off for the electrons of 12 semiconductors and 13% off for the holes of nine, which were mostly too light."}, "notes": ["A carrier's mass is the harmonic mean over directions.", "The distance to the next band is the least at one k-point, among the states within 0.1 eV of the edge.", "Spin–orbit coupling splits a degenerate valence top, and can make the holes' density-of-states mass lighter.", "The remaining notes are on the crystal's structure and ground state.", "The gap in r²SCAN+rVV10 is typically 20 to 30% too narrow, by our tests."], "values": {"electron_mass_mₑ": 0.84, "electron_masses_by_direction_mₑ": {"in the ab plane": 0.71, "along c": 1.4}, "electron_density_of_states_mass_mₑ": 0.79, "effective_density_of_conduction_states_at_300_K_per_cm3": 1.8e+19, "conduction_bottom_at": "Γ", "distance_to_the_next_conduction_band_eV": 0.1, "hole_mass_mₑ": 0.57, "hole_masses_by_direction_mₑ": {"in the ab plane": 0.39, "along c": 11}, "hole_density_of_states_mass_mₑ": 1.5, "effective_density_of_valence_states_at_300_K_per_cm3": 4.7e+19, "valence_top_at": "Γ", "distance_to_the_next_valence_band_eV": 0.0}, "structure": {"cell": {"a": 7.844, "c": 24.005}, "sites": [["Rb", "9d", 0.5, 0, 0.5], ["Sc", "9e", 0.5, 0, 0], ["Zr", "3a", 0, 0, 0], ["Se", "6c", 0, 0, 0.2711], ["Se", "18h", 0.1665, 0.8335, 0.0627]], "relaxed_in": "r²SCAN+rVV10", "starting_structure": "a calculated one from the Alexandria database"}, "ground_state": {"method": "r²SCAN+rVV10", "program": "dft", "energy_above_hull_meV_per_atom": 1, "magnetic_order": "none"}, "notes_on_the_results": {"notes": ["Two bands meet at the valence top, to within 5 meV."]}, "run_times": {"this_property": ["r²SCAN+rVV10 single point with band energies, 6 runs (15 atoms, 25 k-points): from 8 s (bands at 24 k-points) to 52 s (bands at 320 k-points) on 16 vCPUs (Intel Xeon), summing to 2.9 min.", "BoltzTraP2, band interpolation and Boltzmann transport (15 atoms, 5 bands, 350 irreducible k-points): 13 s on 4 vCPUs (AMD EPYC).", "Together these used 46 vCPU-minutes."]}}